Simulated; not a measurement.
{"formula": "Ca2Cu3Si", "space_group": "P6_3/mmc", "property": "optical response and colour of a metal", "method": {"name": "r²SCAN", "program": "dft", "known_error": "In our tests on 21 metals, its reflectance near 633 nm missed the measured one by 4 percentage points in the median, but by 19 to 28 in copper, TiN and AuAl₂, and in an earlier test by 38 in VN."}, "notes": ["The spectrum is that of independent particles, without local fields or spin–orbit coupling. The free electrons' damping isn't calculated, but taken as 0.1 eV. The transitions between bands are smeared by 0.1 eV, and their lifetimes, which would smooth peaks and dips, are left out.", "A reflectance is a flat surface's at normal incidence, and the colour is that of its mirror reflection in daylight. They and ε are means over polarisations. The film is free-standing and has that mean ε, and the sunlight is AM1.5G. The sphere is far smaller than the wavelength, and a value for a range is a mean over photon energy. The dip is the lowest clear local minimum from 390 to 750 nm, and its place is only rough.", "r²SCAN puts the filled d bands of Cu too high, so any transitions from them begin too low, in a true metal by some tenths of an eV.", "The lowest plasmon is taken as the first energy at which ε₁ rises through zero with an ε₂ under 2, or under 5 if that zero is sharp. The strongest peak of energy loss can lie far higher. Over 8 eV ε₁ often grazes zero, so the plasmon can be many eV wide, and another zero could have counted. Its energy hasn't been tested against measurement."], "structure": {"cell": {"a": 5.329, "c": 8.29}, "sites": [["Ca", "4f", "1/3", "2/3", 0.0546], ["Cu", "6h", 0.8379, 0.6758, 0.25], ["Si", "2a", 0, 0, 0]], "relaxed_in": "r²SCAN", "starting_structure": "a calculated one from the Alexandria database"}, "values": {"unscreened_plasma_energy_of_free_electrons_eV": 3.61, "polarisation_of_plasmon_and_onset": "none, as they are those of the mean ε", "lowest_plasmon_eV": 12.67, "interband_onset_eV": null, "reflectance_percent": {"450 nm": 55, "550 nm": 49, "633 nm": 50, "650 nm": 53}, "permittivity_at_633_nm": {"ε1": -2.0, "ε2": 14}, "dip_in_reflectance": {"wavelength_nm": 600, "reflectance_percent": 45}, "interband_ε2": {"0.5 eV": 32, "0.75 eV": 29, "1 eV": 51, "1.25 eV": 24, "1.5 eV": 25, "2 eV": 13, "3 eV": 10, "5 eV": 5.9}, "plasmonic_quality_−ε1/ε2_at_633_nm": 0.14, "colour_CIELAB": {"L*": 76, "a*": -1, "b*": -6, "C*": 6}, "sunlight_absorbed_by_an_opaque_piece_percent": 43, "daylight_through_a_10_nm_film_percent": 27, "width_of_hyperbolic_range_eV": 0.0, "absorption_of_a_small_sphere_in_water_um2_per_um3": {"400 to 700 nm": 18, "700 to 1350 nm": 5.7}, "mean_interband_ε2_from_800_to_2500_nm": 32}, "ground_state": {"method": "r²SCAN", "program": "dft", "energy_above_hull_meV_per_atom": 41, "magnetic_order": "none"}, "notes_on_the_results": {"notes": ["The mean ε₁ first rises through zero at 0.66 eV, but with an ε₂ of 33 that is too damped to count as a plasmon. The lowest zero that is sharp, or has little loss, is the plasmon at 12.67 eV.", "Up to 8 eV, the mean ε₂ of the transitions between bands has local peaks of 51 at 1.0 eV and 20 at 2.4 eV. It is already over 1 at 0.3 eV, the lowest energy that is looked at, so no onset is given. A clear window, in which it stays under 1 just above the plasmon, is looked for only where the plasmon lies under 5 eV.", "At 633 nm, depending on the polarisation, it reflects 51% across c and 49% along c, a contrast of 3 points by the unrounded values.", "Between 0.5 and 5 eV, a small sphere of it in water absorbs with its most prominent peak at 2.00 eV, where its cross-section for each volume is 16 μm² per μm³ and ε is 0.64 + 12i for the polarisation that absorbs most. By 5 eV that cross-section has risen further, to 75. The sphere's plasmon needs ε₁ near −3.5 and a small ε₂.", "From 4.15 eV to 4.78 eV, ε₁ is negative for one polarisation and positive for another, and that is the widest of several such stretches. But to count as hyperbolic it has to be larger in size than ε₂ in both, and no such range is 0.05 eV wide. Within that stretch it comes nearest at 4.32 eV, where ε is 0.63 + 6.0i across c and −3.4 + 4.4i along c."]}, "run_times": {"this_property": ["r²SCAN single point with independent-particle optics (12 atoms, 384 k-points, 163 bands, k·p interpolation between the k-points): 95 s on 4 vCPUs (AMD EPYC)."]}}